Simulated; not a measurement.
{"material": "amorphous SiO₂/largely crystalline HfO₂ with an oxide layer of 50% La and 50% Pm", "family": "dipole layers between amorphous silica and largely crystalline hafnia", "design": {"dopant": "La", "codopant": "Pm", "share": 50}, "added_cations_1e14_per_cm2": {"La": 3.63, "Pm": 3.63}, "method": "Learned potentials made this structure. NEP89 quenched the two films, and PET-MAD relaxed them, and then, with every mass set to 25 u, melted the middle of the stack at 5000 K, held it at 3200 K for 4.5 ps, cooled it to 1400 K in 9 ps and then to 100 K, and relaxed it. r²SCAN in our DFT code at 500 eV (PAW, Γ point, dipole correction) then relaxed it for up to 12 steps, towards 0.12 eV/Å. Atoms tagged 0 stayed where the potentials put them, and those tagged 2 moved as one body. The undoped stacks' and crystalline oxides' values were calculated beforehand in our DFT code, with the same PAW files. A threshold shift is the vacuum step of a blank, which is the same stack with a layer of HfO₂, less this stack's. The learned potential is poor for open 4f shells, so it melted La in place of Pm, and only the DFT relaxation tells the two apart. There Pm is trivalent, with its 4f electrons held in the core, so their levels are left out of the gap.", "check_against_measurements": "This method missed its check: for six elements, differences between mean shifts were 0.32 V off, where 0.25 was allowed and predicting no change gives 0.44. That supports a large change's direction, and not its size. The other quantities are unchecked. No measured shift was compared for Pm.", "limits": "There is no silicon channel, gate metal or fixed charge, and the layer was put at the interface by hand. The potentials have no explicit long-range electrostatics. PET-MAD's energies favour large dipoles more than r²SCAN's do, so it probably exaggerates differences between layers. The slab's free faces can set its gap. The melt's height is fixed by an assumed volume for each oxide, which the added thickness mostly repeats.", "note": "This is one small glass. Its step scatters from glass to glass by 0.6 to 1.2 V, depending on the layer, so only the mean of many is a prediction. A state's shares are as our DFT code divides it among the atoms, and another division would give other shares.", "caution": "Some of these results are doubtful; see the notes after them.", "zero_of_the_shifts": "The blank only adds HfO₂ to HfO₂, which should shift nothing, yet its vacuum step lies 0.26 ± 0.05 V from that of the stack with no layer, for an unknown cause. So the zero of these shifts is unsure by about that much, and those from the blank were mostly more negative than the measured ones.", "threshold_shift_of_all_cells_V": {"mean": -0.675, "standard_error": 0.064, "cells": 128, "mean_from_the_stack_with_no_layer": -0.411}, "r2SCAN": {"vacuum_step_hafnia_less_silica_eV": -0.778, "slab_gap_eV": 4.277, "highest_filled_state_shares": {"Si": 0.0, "O": 0.95, "Hf": 0.05, "La": 0.0, "Pm": 0.0}, "lowest_empty_state_shares": {"Si": 0.02, "O": 0.53, "Hf": 0.32, "La": 0.06, "Pm": 0.07}, "threshold_shift_V": -1.364, "largest_force_left_eV_per_angstrom": 0.097, "dopants": {"La": {"effective_coordination_number": 5.35, "oxygen_bond_angstrom": 2.418, "share_of_its_oxygens_on_Si": 0.5, "share_of_its_oxygens_on_Hf": 0.6}, "Pm": {"effective_coordination_number": 5.6, "oxygen_bond_angstrom": 2.399, "share_of_its_oxygens_on_Si": 0.55, "share_of_its_oxygens_on_Hf": 0.68}}, "Si_O_Si_bridges": 41, "oxygens_on_one_Si": 14, "O_O_bonds": 0}, "structure_from_the_learned_potentials": {"cell_angstrom": [10.5, 10.5, 30.0], "elements": "Si Si O O O Si O Si Si O O Si O O Si O O O O O O Si O O Si Si Si Si O O O Si O O O O Si O Si O O O O O Si O O O Si O O Si O Si O O Si O O O Si O Si O O O O O Si O Si O Hf O Hf O O O O O O O O O Hf Hf Hf Hf O O O O O O O Hf Hf Hf O O O O O Hf Hf O O O O Hf O Hf O O O Hf O Hf Hf O Hf O O Hf O O O O Hf Hf Hf O Hf O O O O O Hf O Hf O O O O O La O La O Pm O O Pm La O O O La O O O Pm Pm", "tags": "11010011101110000100101101000010011000100000001101111100010111110011101111111111112121212122211211222122222122221212212212121221212111212111122211111111111111111111", "positions_angstrom": [[7.039, 1.783, 14.402], [5.658, 7.472, 9.775], [6.332, 1.3, 5.465], [6.201, 2.911, 13.559], [5.314, 8.679, 8.672], [4.929, 1.329, 6.319], [2.03, 0.065, 11.407], [8.364, 3.842, 10.819], [7.544, 7.754, 17.282], [9.841, 3.925, 7.192], [4.647, 4.712, 12.601], [4.93, 10.332, 14.112], [9.898, 4.384, 11.106], [1.359, 10.039, 5.712], [8.41, 9.022, 7.659], [3.289, 8.158, 5.892], [5.456, 6.79, 6.688], [7.356, 4.631, 11.84], [3.045, 9.826, 7.904], [9.927, 9.384, 7.23], [4.429, 6.481, 10.257], [8.284, 3.799, 7.654], [1.577, 3.372, 11.916], [7.587, 8.205, 18.827], [10.483, 0.13, 6.357], [10.331, 7.73, 12.604], [7.74, 1.018, 6.239], [6.879, 6.454, 7.383], [4.402, 2.863, 6.399], [0.426, 1.409, 7.227], [8.139, 2.268, 11.15], [3.821, 6.833, 6.671], [3.861, 0.31, 5.628], [4.262, 0.383, 12.723], [1.203, 3.124, 15.449], [8.003, 7.577, 7.054], [0.567, 2.962, 7.618], [3.082, 6.84, 8.149], [0.942, 3.915, 10.547], [7.867, 2.301, 7.226], [8.279, 9.181, 9.251], [9.19, 0.723, 5.486], [6.716, 6.516, 9.002], [3.444, 5.372, 6.044], [4.472, 10.071, 8.678], [1.948, 3.514, 7.044], [7.893, 10.198, 11.747], [4.31, 0.1, 10.173], [2.856, 9.693, 6.274], [6.535, 5.553, 14.22], [8.528, 1.614, 13.671], [3.295, 5.726, 9.312], [6.577, 8.095, 11.01], [8.668, 1.098, 12.1], [8.104, 3.951, 9.245], [0.556, 2.949, 9.236], [3.469, 4.04, 6.994], [1.032, 6.688, 12.46], [7.447, 10.14, 7.021], [9.466, 7.17, 13.87], [6.17, 4.49, 13.014], [3.644, 8.502, 11.7], [0.939, 0.175, 12.591], [0.635, 0.042, 16.794], [3.98, 4.497, 8.499], [5.157, 0.792, 7.852], [1.935, 5.173, 10.021], [0.415, 9.184, 13.106], [3.556, 10.052, 11.487], [7.414, 4.981, 6.958], [8.03, 8.873, 10.803], [9.249, 7.978, 11.393], [7.643, 3.029, 19.727], [0.601, 1.661, 18.92], [7.803, 6.793, 20.392], [0.686, 9.847, 20.054], [7.869, 6.145, 17.319], [4.272, 7.762, 18.735], [9.584, 3.083, 20.796], [8.319, 0.933, 19.783], [1.446, 0.948, 13.862], [4.294, 0.842, 15.185], [2.407, 9.58, 24.526], [4.372, 4.872, 19.595], [2.405, 2.895, 23.001], [10.189, 1.001, 20.476], [5.904, 8.144, 23.007], [2.378, 4.638, 16.379], [4.155, 6.741, 22.521], [5.976, 7.734, 20.861], [9.406, 9.576, 24.531], [7.654, 9.263, 22.714], [2.404, 1.519, 24.473], [1.947, 5.864, 20.109], [0.61, 5.985, 16.195], [4.157, 0.23, 24.098], [4.685, 1.216, 17.189], [4.085, 7.986, 16.767], [2.405, 6.77, 24.476], [0.655, 9.263, 22.711], [0.658, 6.742, 22.52], [9.929, 5.913, 19.412], [0.655, 4.013, 22.708], [5.905, 2.896, 23.001], [7.656, 0.229, 24.099], [2.403, 4.328, 24.528], [7.653, 6.743, 22.52], [6.023, 10.47, 17.856], [4.154, 1.492, 22.517], [7.656, 5.479, 24.1], [0.658, 1.491, 22.515], [9.405, 2.895, 23.001], [9.373, 8.0, 20.907], [5.906, 4.324, 24.53], [7.3, 4.962, 19.986], [4.155, 5.479, 24.102], [7.656, 1.491, 22.516], [9.649, 5.162, 17.348], [0.656, 5.479, 24.099], [9.406, 6.766, 24.474], [0.744, 7.634, 20.033], [4.156, 4.014, 22.713], [2.327, 3.131, 20.804], [9.405, 8.145, 23.005], [1.015, 4.157, 18.001], [4.158, 9.266, 22.71], [9.405, 1.515, 24.47], [3.459, 1.406, 18.827], [2.406, 8.146, 23.004], [3.934, 6.704, 20.321], [0.656, 0.23, 24.097], [9.199, 4.191, 15.636], [4.232, 2.972, 19.972], [3.982, 5.885, 16.699], [5.905, 9.573, 24.535], [3.925, 3.212, 16.378], [9.406, 4.326, 24.528], [2.521, 8.114, 20.916], [1.777, 10.383, 18.366], [5.943, 2.566, 20.903], [0.816, 4.23, 19.973], [5.906, 1.514, 24.468], [7.656, 4.014, 22.711], [5.902, 6.765, 24.476], [7.008, 2.174, 15.938], [5.801, 2.748, 18.407], [3.394, 6.777, 13.172], [8.75, 3.438, 18.109], [0.098, 4.769, 13.892], [8.542, 8.444, 16.22], [3.038, 2.642, 13.756], [6.523, 0.24, 14.111], [1.258, 8.271, 18.182], [7.204, 7.837, 14.273], [0.562, 8.388, 15.81], [10.206, 0.859, 11.803], [4.953, 8.734, 14.286], [3.426, 9.918, 17.227], [6.386, 10.04, 19.898], [2.682, 7.825, 15.31], [2.453, 4.968, 14.378], [6.118, 7.766, 16.471], [9.978, 2.027, 16.499], [5.965, 4.466, 16.732]]}, "structure_after_r2SCAN": {"cell_angstrom": [10.5, 10.5, 30.0], "elements": "Si Si O O O Si O Si Si O O Si O O Si O O O O O O Si O O Si Si Si Si O O O Si O O O O Si O Si O O O O O Si O O O Si O O Si O Si O O Si O O O Si O Si O O O O O Si O Si O Hf O Hf O O O O O O O O O Hf Hf Hf Hf O O O O O O O Hf Hf Hf O O O O O Hf Hf O O O O Hf O Hf O O O Hf O Hf Hf O Hf O O Hf O O O O Hf Hf Hf O Hf O O O O O Hf O Hf O O O O O La O La O Pm O O Pm La O O O La O O O Pm Pm", "tags": "11010011101110000100101101000010011000100000001101111100010111110011101111111111112121212122211211222122222122221212212212121221212111212111122211111111111111111111", "positions_angstrom": [[7.015, 1.747, 14.302], [5.661, 7.476, 9.805], [6.332, 1.3, 5.465], [6.233, 2.843, 13.379], [5.314, 8.679, 8.672], [4.929, 1.329, 6.319], [1.992, -0.349, 11.392], [8.392, 3.816, 10.808], [7.607, 7.589, 17.094], [9.841, 3.925, 7.192], [4.646, 4.63, 12.477], [4.932, 10.302, 14.026], [9.928, 4.363, 11.103], [1.359, 10.039, 5.712], [8.41, 9.022, 7.659], [3.289, 8.158, 5.892], [5.456, 6.79, 6.688], [7.378, 4.626, 11.794], [3.045, 9.826, 7.904], [9.927, 9.384, 7.23], [4.46, 6.418, 10.236], [8.284, 3.799, 7.654], [1.618, 3.31, 11.884], [7.724, 8.082, 18.614], [10.483, 0.13, 6.357], [10.301, 7.666, 12.528], [7.74, 1.018, 6.239], [6.879, 6.454, 7.383], [4.402, 2.863, 6.399], [0.426, 1.409, 7.227], [8.216, 2.239, 11.146], [3.821, 6.833, 6.671], [3.861, 0.31, 5.628], [4.22, 0.33, 12.655], [1.377, 3.036, 15.273], [8.003, 7.577, 7.054], [0.567, 2.962, 7.618], [3.082, 6.84, 8.149], [0.97, 3.888, 10.54], [7.867, 2.301, 7.226], [8.279, 9.181, 9.251], [9.19, 0.723, 5.486], [6.716, 6.516, 9.002], [3.444, 5.372, 6.044], [4.472, 10.071, 8.678], [1.948, 3.514, 7.044], [7.991, 10.149, 11.747], [4.238, 0.164, 10.132], [2.856, 9.693, 6.274], [6.464, 5.494, 14.154], [8.547, 1.563, 13.672], [3.301, 5.72, 9.308], [6.652, 8.044, 11.028], [8.741, 1.064, 12.101], [8.104, 3.951, 9.245], [0.556, 2.949, 9.236], [3.469, 4.04, 6.994], [1.076, 6.716, 12.407], [7.447, 10.14, 7.021], [9.35, 7.004, 13.666], [6.16, 4.431, 12.92], [3.998, 8.436, 11.554], [0.965, 0.042, 12.578], [0.764, -0.047, 16.655], [3.98, 4.497, 8.499], [5.157, 0.792, 7.852], [1.942, 5.162, 10.018], [0.257, 9.137, 13.144], [3.594, 9.95, 11.425], [7.414, 4.981, 6.958], [8.085, 8.834, 10.789], [9.353, 7.935, 11.232], [7.784, 2.896, 19.527], [0.814, 1.565, 18.751], [7.982, 6.668, 20.174], [0.85, 9.728, 19.835], [7.882, 5.968, 17.165], [4.439, 7.731, 18.511], [9.757, 2.952, 20.596], [8.484, 0.798, 19.594], [1.604, 0.813, 13.78], [4.305, 0.874, 15.044], [2.571, 9.439, 24.302], [4.556, 4.818, 19.309], [2.568, 2.755, 22.776], [10.352, 0.871, 20.275], [6.068, 8.004, 22.782], [2.444, 4.633, 16.21], [4.319, 6.601, 22.296], [6.123, 7.599, 20.641], [9.57, 9.435, 24.307], [7.818, 9.123, 22.489], [2.568, 1.379, 24.249], [2.097, 5.757, 19.821], [0.615, 5.898, 16.034], [4.321, 0.09, 23.874], [4.927, 1.243, 16.973], [4.146, 7.973, 16.525], [2.569, 6.629, 24.252], [0.819, 9.122, 22.486], [0.822, 6.602, 22.295], [10.047, 5.818, 19.188], [0.819, 3.872, 22.484], [6.069, 2.756, 22.776], [7.82, 0.088, 23.875], [2.566, 4.188, 24.303], [7.817, 6.603, 22.296], [6.201, 10.425, 17.636], [4.318, 1.352, 22.292], [7.819, 5.339, 23.875], [0.821, 1.351, 22.291], [9.569, 2.755, 22.776], [9.542, 7.881, 20.687], [6.07, 4.184, 24.306], [7.511, 4.819, 19.842], [4.318, 5.339, 23.877], [7.82, 1.351, 22.292], [9.68, 5.025, 17.17], [0.82, 5.338, 23.874], [9.569, 6.626, 24.249], [0.912, 7.524, 19.795], [4.319, 3.873, 22.488], [2.49, 3.064, 20.578], [9.569, 8.005, 22.78], [1.088, 4.006, 17.772], [4.322, 9.125, 22.485], [9.569, 1.375, 24.245], [3.682, 1.346, 18.637], [2.57, 8.005, 22.779], [4.123, 6.64, 20.07], [0.82, 0.09, 23.872], [9.311, 3.986, 15.486], [4.398, 2.916, 19.765], [4.026, 5.868, 16.511], [6.068, 9.433, 24.31], [3.993, 3.23, 16.219], [9.57, 4.186, 24.304], [2.678, 7.995, 20.691], [1.976, 10.294, 18.174], [6.089, 2.421, 20.686], [0.958, 4.12, 19.768], [6.07, 1.373, 24.244], [7.82, 3.873, 22.486], [6.066, 6.624, 24.251], [6.74, 2.164, 15.814], [5.956, 2.764, 18.222], [3.424, 6.691, 13.03], [8.943, 3.264, 17.951], [0.14, 4.676, 13.762], [8.582, 8.255, 15.999], [3.074, 2.582, 13.709], [6.521, 0.199, 13.996], [1.489, 8.172, 17.96], [7.181, 7.7, 14.178], [0.592, 8.325, 15.672], [10.291, 0.86, 11.82], [4.96, 8.715, 14.313], [3.587, 9.873, 17.01], [6.497, 9.928, 19.675], [2.685, 7.739, 15.125], [2.498, 4.905, 14.22], [6.182, 7.612, 16.307], [10.35, 2.019, 16.508], [5.895, 4.502, 16.625]]}, "notes_on_the_results": {"known_limit": "Where our DFT code holds a lanthanide's 4f shell in the core, it uses pslibrary's PAW files with an added f projector. That projector was set by agreement with VASP, so a repeat in VASP isn't wholly independent. "}, "run_times": ["melt and quench of 2 cells with the learned potential PET-MAD, 64 runs (164 atoms): 2,078 to 4,706 s each on 4 vCPUs (AMD EPYC, Intel Xeon).", "r²SCAN relaxation in our DFT code, 128 runs (164 atoms): 149 to 1,070 s each on 16 vCPUs (AMD EPYC, Intel Xeon).", "HSE06 single point in our DFT code, 4 runs (164 atoms): 526 to 915 s each on 16 vCPUs (AMD EPYC, Intel Xeon)."]}